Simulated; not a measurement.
{"formula": "Na2UV2O6", "space_group": "C2/m", "property": "relaxed structure and formation energy", "method": {"name": "r²SCAN+U (U = 1 eV on uranium and 1 eV on V)", "program": "dft", "known_error": "On oxides and halides of Ce and uranium in our tests, it missed measured formation enthalpies by 0.04 eV per atom on average."}, "notes": ["A learned potential took the relaxation's first steps, and DFT finished it. No distortion of lower symmetry was looked for, except any that an order of spins or orbitals brings, so the crystal may be unstable against one.", "The values with spin–orbit coupling rest on a further run, with no atom moved and the spins started along c. All the others leave it out.", "The hull is built from a list of measured and predicted phases of these elements, in the same method. Most of those were relaxed by a learned potential and then loosely by DFT, which in a few left the potential's cell as it was.", "The energies of the metals with a U, and of O₂, F₂ and Cl₂, each have a shift that is fitted to measured formation enthalpies.", "A label such as O1 counts that element's sites, in the structure's order.", "The formation energy is relative to bcc Na, uranium's fitted energy, V's fitted energy and O₂'s fitted energy.", "Our list of phases has no other structure of this formula, so none was compared.", "The moments on uranium are the spins alone, without the orbital moment, which opposes the spin and is usually as large or larger. The real moments on uranium, and their order, may be quite different, or they may vanish.", "Uranium has no stable isotope, so this crystal is radioactive.", "The formation energy isn't corrected for spin–orbit coupling.", "In our tests on oxides, the gap in r²SCAN with a U missed measured ones by 0.5 eV on average, and was about as often too wide as too narrow.", "r²SCAN+U can choose the wrong magnetic order, or give one to a crystal that really has none."], "caution": "Some of these results are doubtful; see the notes after them.", "structure": {"cell": {"a": 5.533, "b": 9.335, "c": 5.884, "beta": 110.29}, "sites": [["Na", "4g", 0, 0.1797, 0], ["U", "2c", 0, 0, 0.5], ["V", "4h", 0, 0.3415, 0.5], ["O", "4i", 0.2604, 0, 0.2936], ["O", "8j", 0.2329, 0.1772, 0.6923]], "relaxed_in": "r²SCAN+U (U = 1 eV on uranium and 1 eV on V)", "before_relaxation": {"source": "a calculated one from the Alexandria database", "space_group": "C2/m", "cell": {"a": 5.603, "b": 9.399, "c": 5.984, "beta": 110.06}, "sites": [["Na", "4g", 0, 0.1799, 0], ["U", "2c", 0, 0, 0.5], ["V", "4h", 0, 0.3423, 0.5], ["O", "4i", 0.2542, 0, 0.2943], ["O", "8j", 0.2301, 0.1743, 0.6924]]}}, "values": {"formation_energy_eV_per_atom": -2.609, "energy_above_hull_meV_per_atom": 105, "band_gap_eV": 0.38, "gap_is_direct": false, "least_direct_gap_eV": 0.43, "density_g_per_cm3": 5.61, "volume_Å3_per_atom": 12.96, "magnetic_order": "ferromagnetic", "kind_of_order_is_decided_in_this_method": false, "net_moment_μB_per_formula_unit": 6.0, "band_gap_with_spin_orbit_eV": 0.39, "dimensions_of_bonding": 3, "is_polar": false, "nearest_neighbours_Å": {"V–O": 2.07, "U–O": 2.16, "Na–O": 2.32}, "neighbours": {"Na": "6 O (2 at 2.32, 2 at 2.48 and 2 at 2.56 Å) [NaO₆ octahedron, uneven bonds, angles 78 to 110°]", "U": "6 O (4 at 2.16 and 2 at 2.18 Å) [UO₆ octahedron, angles 80 to 100°]", "V": "6 O (4 at 2.07 and 2 at 2.16 Å) [VO₆ octahedron, angles 79 to 100°]", "O1": "2 V at 2.07 Å, 1 U at 2.18 Å and 2 Na at 2.48 Å", "O2": "2 V at 2.07 and 2.16 Å, 1 U at 2.16 Å and 2 Na at 2.32 and 2.56 Å"}, "shortest_distances_of_other_pairs_Å": {"V–V": 2.96, "Na–Na": 3.06, "U–V": 3.14, "Na–V": 3.27, "Na–U": 3.39}, "lowest_mixture_of_other_formulas": [{"formula": "NaVO2", "space_group": "R-3m", "share_of_atoms": 0.727, "formation_energy_eV_per_atom": -2.346, "structure_is_from": "the Materials Project"}, {"formula": "UO2", "space_group": "Cmce", "share_of_atoms": 0.273, "formation_energy_eV_per_atom": -3.696, "structure_is_from": "our own calculations"}], "energy_above_that_mixture_meV_per_atom": 105}, "notes_on_the_results": {"notes": ["Through its 6 O, Na shares edges with 3 Na, 2 U and 4 V, and corners with 2 U and 4 V. Through its 6 O, U shares edges with 4 Na and 6 V, and corners with 4 Na. Through its 6 O, V shares edges with 4 Na, 3 U and 3 V, and corners with 4 Na.", "The magnetic order is undecided, since the lowest states are too close to rank with confidence.", "Occupations of the f and d shells' natural orbitals, out of 1 for each spin, with U = 1 eV on uranium and 1 eV on V: U, majority 1.00, 0.31, 0.28, 0.23, 0.11, 0.08, 0.07 and minority 0.19, 0.14 × 2, 0.08, 0.07, 0.06, 0.01; V, majority 0.96, 0.95, 0.55, 0.24, 0.19 and minority 0.19, 0.16, 0.07, 0.06, 0.05. These 5f orbitals are found without spin–orbit coupling, which would mix them, so the real states are combinations of them.", "The electrons with a U may settle in several states, and this is the lowest that a search found in this cell.", "The band gap is indirect, from the zone-boundary point k = (0, 0, 0.5) to a point near k = (0.36, 0, −0.34). Both edges of the gap belong to the majority spin. The least direct gap within one spin lies at a point near k = (0.25, 0, −0.5). Here k is in the reciprocal axes of the conventional cell.", "Spin–orbit coupling changes the gap by at most a third, and on average narrows the direct gaps by under a third of the least one, so the bands are taken not to be inverted by it."]}, "run_times": {"relaxation_and_ground_state": ["The learned potential PET-OMat, first guess at the structure, which DFT may not use (11 atoms): 11 s on 4 vCPUs (AMD EPYC).", "r²SCAN+U single point, 13 runs (11 atoms): from 16 s (32 k-points, spin-polarised, light settings) to 1.9 min (135 k-points, spin-polarised, light settings) on 4 vCPUs (Intel Xeon), summing to 11 min.", "r²SCAN+U single point, 17 runs (spin-polarised): from 16 s (22 atoms, 80 k-points, light settings) to 1.9 min (22 atoms, 81 k-points, light settings) on 16 vCPUs, summing to 11 min.", "r²SCAN+U search for the lowest filling of the orbitals, 2 runs (11 atoms, 3×3×3 k-mesh, spin-polarised, light settings): 16 s to 2.3 min each on 4 vCPUs (Intel Xeon).", "r²SCAN+U relaxation, 5 runs (spin-polarised): from 59 s (11 atoms, 135 k-points, 13 steps) to 9.7 min (22 atoms, 140 k-points, 8 steps) on 16 vCPUs, summing to 30 min.", "r²SCAN+U single point with band energies, 2 runs (11 atoms, 256 k-points, spin-polarised): 12 s (bands at 44 k-points) and 15 s (bands at 244 k-points) on 16 vCPUs (AMD EPYC).", "r²SCAN+U single point with band energies (11 atoms, 100 k-points, bands at 18 k-points, spin-polarised): 39 s on 4 vCPUs (Intel Xeon).", "r²SCAN+U+SOC single point with band energies, 2 runs (11 atoms, 100 k-points): 25 s (bands at 18 k-points) and 4.8 min (with a search for the band edges over many further k-points) on 16 vCPUs.", "Together these used 13 vCPU-hours."]}}